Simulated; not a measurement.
{"formula": "Ag3TaTe4", "space_group": "P-43m", "property": "lattice thermal conductivity", "of": {"temperature_K": 600}, "method": {"name": "the phonons' Boltzmann equation with three-phonon, four-phonon and isotope scattering, and wave-like tunnelling between branches, on forces from r²SCAN+rVV10", "program": "The DFT code, phono3py 4.13 and FourPhonon 1.3, with our own scripts for the force constants", "known_error": "In our test of r²SCAN near 300 K on 7 crystals with such strongly damped phonons, it was typically a factor of 1.4 from the measured value, and mostly too low."}, "notes": ["The crystal is taken as perfectly ordered, and any mixing of its elements on one kind of site, as in a solid solution, would usually lower the conductivity, and greatly if their masses differ widely.", "The conductivity is a mean over directions, for the perfect lattice as it is at 0 K, whether or not that survives to this temperature.", "The force constants were fitted to the forces in 78 randomly displaced supercells, with Born charges found by perturbation theory with r²SCAN.", "The strongest bonds set the cubic forces' share, which says little of a loosely held atom.", "The carriers' medians are weighted by the heat that each mode carries, and that of the free path needn't be the product of the other two. These medians follow whichever modes still carry the heat, so more scattering can raise them.", "Branches are counted from the lowest at each wavevector.", "The phonons' mesh has 1,331 wavevectors, and a listed mode's share of the heat is that of all its equivalent wavevectors together. The modes nearest Γ also stand for the longer waves that the mesh misses, so their shares, and those of the lowest frequencies, depend on the mesh. The four-phonon rates are sampled at random, so the lifetime and share of a mode that is scattered mostly that way can be far off.", "Tunnelling between branches is in the conductivity, and is left out of the shares of the heat and of the medians.", "Wavevectors q are in the reciprocal axes of the conventional cell.", "The values leave out spin–orbit coupling.", "The remaining notes are on the crystal's structure and ground state.", "r²SCAN+rVV10 puts Cu's and Ag's filled d levels too high, so such a compound's gap is typically 0.6 to 1.1 eV too narrow, and can close.", "With spin–orbit coupling a gap in r²SCAN+rVV10 is usually too narrow, so it needn't be nearer the real one than the gap without."], "caution": "Some of these results are doubtful; see the notes after them.", "values": {"conductivity_W_per_m_K": 0.96, "isotopically_pure_conductivity_W_per_m_K": 0.96, "conductivity_in_100_nm_grains_W_per_m_K": 0.62, "frequency_below_which_heat_is_carried_in_100_nm_grains_cm-1": {"50%": 21, "90%": 44}, "percent_of_heat_by_the_lowest_three_branches_in_100_nm_grains": 83, "lattice_thermal_diffusivity_mm2_per_s": 0.75, "isochoric_heat_capacity_MJ_per_m3_K": 1.28, "heat_carriers": {"median_free_path_nm": 40, "median_speed_km_per_s": 1.1, "median_lifetime_ps": 32, "percent_of_heat_capacity_that_carries_half_the_heat": 0.53}, "frequency_below_which_heat_is_carried_cm-1": {"50%": 15, "90%": 36}, "percent_of_heat_by_frequency_cm-1": {"0 to 10": 24, "10 to 15": 17, "15 to 20": 22, "20 to 25": 13, "25 to 30": 9, "30 to 35": 4, "35 to 40": 3, "40 to 45": 3, "45 to 50": 1, "over 50": 4}, "percent_of_heat_by_branch": {"1": 31, "2": 30, "3": 28, "4": 3, "5": 2, "6": 3, "7 to 24": 4}, "modes_that_carry_the_most_heat": [{"branch": 3, "at": "q = (1/11, 1/11, 0)", "equivalent_wavevectors": 12, "frequency_cm-1": 15, "speed_km_per_s": 2.1, "lifetime_ps": 60, "percent_of_heat": 7.0}, {"branch": 1, "at": "q = (1/11, 1/11, 0)", "equivalent_wavevectors": 12, "frequency_cm-1": 8, "speed_km_per_s": 1.1, "lifetime_ps": 200, "percent_of_heat": 6.5}, {"branch": 1, "at": "q = (1/11, 0, 0)", "equivalent_wavevectors": 6, "frequency_cm-1": 5, "speed_km_per_s": 1.1, "lifetime_ps": 380, "percent_of_heat": 6.4}, {"branch": 2, "at": "q = (1/11, 0, 0)", "equivalent_wavevectors": 6, "frequency_cm-1": 5, "speed_km_per_s": 1.1, "lifetime_ps": 380, "percent_of_heat": 6.4}, {"branch": 3, "at": "q = (1/11, 0, 0)", "equivalent_wavevectors": 6, "frequency_cm-1": 12, "speed_km_per_s": 2.5, "lifetime_ps": 66, "percent_of_heat": 6.0}, {"branch": 1, "at": "q = (2/11, 1/11, 0)", "equivalent_wavevectors": 24, "frequency_cm-1": 12, "speed_km_per_s": 0.99, "lifetime_ps": 76, "percent_of_heat": 3.1}, {"branch": 3, "at": "q = (2/11, 1/11, 0)", "equivalent_wavevectors": 24, "frequency_cm-1": 24, "speed_km_per_s": 2.0, "lifetime_ps": 18, "percent_of_heat": 2.9}, {"branch": 3, "at": "q = (1/11, 1/11, 1/11)", "equivalent_wavevectors": 8, "frequency_cm-1": 18, "speed_km_per_s": 2.1, "lifetime_ps": 44, "percent_of_heat": 2.9}], "heat_capacity_weighted_anharmonic_linewidth_percent_of_frequency": 5.9, "that_linewidth_without_four_phonon_scattering_percent": 2.6, "cubic_forces_at_classical_thermal_displacements_percent_of_harmonic": 29, "four_phonon_percent_of_heat_carrying_phonons_scattering": 44, "tunnelling_percent_of_conductivity": 8}, "structure": {"cell": {"a": 6.353}, "sites": [["Ag", "3c", 0, 0.5, 0.5], ["Ta", "1b", 0.5, 0.5, 0.5], ["Te", "4e", 0.2548, 0.2548, 0.2548]], "relaxed_in": "r²SCAN+rVV10", "starting_structure": "a calculated one from the Alexandria database"}, "ground_state": {"method": "r²SCAN+rVV10", "program": "dft", "energy_above_hull_meV_per_atom": 0, "magnetic_order": "none"}, "notes_on_the_results": {"notes": ["The conductivity would be 91% higher without four-phonon scattering, and unchanged in the relaxation-time approximation. The rise without four-phonon scattering is more than those collisions' share suggests, partly since it rests on modes with little other scattering, which are sampled coarsely.", "Our own correction for the longest sound waves, which phono3py's mesh samples poorly, gives 14% of the conductivity.", "The grains' walls are taken to scatter every phonon. The conductivity in grains includes 0.08 W/(m K) of tunnelling, which was calculated again with the walls' scattering added to the modes' widths.", "Tunnelling isn't calculated again for the mean values without four-phonon scattering and with one isotope of each element, but is held at 0.08 W/(m K).", "By the fitted force constants, the lowest optical mode at Γ is 34 cm⁻¹, with 56% of its kinetic energy on Ag and 44% on Te; and the lowest mode of the waves that double the cell, at X, is 17 cm⁻¹, moving the atoms mostly across the wavevector, with 50% of its kinetic energy on Te, 36% on Ag and 15% on Ta. Under 40 cm⁻¹ the fit can be off by tens of cm⁻¹, and can hide a weak instability. A mode can be low because its atoms are heavy, so these shares needn't show which atom is held most loosely.", "At 600 K its phonons are strongly damped. Heat then also shifts their frequencies, which is left out, and can change the value by a third or more.", "A separate calculation of its harmonic spectrum, by frozen waves, found no imaginary mode at its own wavevectors."]}, "run_times": {"this_property": ["Drawing of randomly displaced supercells: 1 s on 4 vCPUs (AMD EPYC).", "r²SCAN+rVV10 single point, 58 runs: from 9 s (32 atoms, 6 k-points) to 33 s (40 atoms, 18 k-points) on 16 vCPUs (AMD EPYC), summing to 14 min.", "r²SCAN+rVV10 single point, 24 runs: from 20 s (24 atoms, 2×2×2 k-mesh) to 43 s (32 atoms, 4 k-points) on 4 vCPUs, summing to 11 min.", "r²SCAN DFPT permittivity and Born charges with their ground state (8 atoms, 54 k-points, further k-points of its own for the field's response): 33 s on 4 vCPUs (AMD EPYC).", "phono3py and FourPhonon, phonon Boltzmann transport with three-phonon scattering and randomly sampled four-phonon processes, after a fit of force constants to given forces (8 atoms, 1,331 three-phonon q-points): 54 s on 16 vCPUs (AMD EPYC).", "Together these used 4.7 vCPU-hours."]}}